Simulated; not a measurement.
{"material": "amorphous SiO₂/largely crystalline HfO₂ with an oxide layer of 75% Ba and 25% Ti", "family": "dipole layers between amorphous silica and largely crystalline hafnia", "design": {"dopant": "Ba", "codopant": "Ti", "share": 25}, "added_cations_1e14_per_cm2": {"Ba": 5.44, "Ti": 1.81}, "method": "Learned potentials made this structure. NEP89 quenched the two films, and PET-MAD relaxed them, and then, with every mass set to 25 u, melted the middle of the stack at 5000 K, held it at 3200 K for 4.5 ps, cooled it to 1400 K in 9 ps and then to 100 K, and relaxed it. r²SCAN at 500 eV (PAW, Γ point, dipole correction) then relaxed it for up to 12 steps, towards 0.12 eV/Å. Atoms tagged 0 stayed where the potentials put them, and those tagged 2 moved as one body. The undoped stacks' and crystalline oxides' values were calculated beforehand in the DFT code, with the same PAW files. A threshold shift is the vacuum step of a blank, which is the same stack with a layer of HfO₂, less this stack's.", "check_against_measurements": "This method missed its check: for six elements, differences between mean shifts were 0.32 V off, where 0.25 was allowed and predicting no change gives 0.44. That supports a large change's direction, and not its size. The other quantities are unchecked. No measured shift was compared for Ba. Measured with Ti alone, in other stacks: about +0.25 V for 1 nm of its oxide (Maeng et al., Applied Physics Letters 96, 082905, 2010).", "limits": "There is no silicon channel, gate metal or fixed charge, and the layer was put at the interface by hand. The potentials have no explicit long-range electrostatics. PET-MAD's energies favour large dipoles more than r²SCAN's do, so it probably exaggerates differences between layers. The slab's free faces can set its gap. The melt's height is fixed by an assumed volume for each oxide, which the added thickness mostly repeats.", "note": "This is one small glass. Its step scatters from glass to glass by 0.6 to 1.2 V, depending on the layer, so only the mean of many is a prediction. A state's shares are as the DFT code divides it among the atoms, and another division would give other shares.", "zero_of_the_shifts": "The blank only adds HfO₂ to HfO₂, which should shift nothing, yet its vacuum step lies 0.26 ± 0.05 V from that of the stack with no layer, for an unknown cause. So the zero of these shifts is unsure by about that much, and those from the blank were mostly more negative than the measured ones.", "threshold_shift_of_all_cells_V": {"mean": -1.033, "standard_error": 0.081, "cells": 127, "mean_from_the_stack_with_no_layer": -0.768}, "r2SCAN": {"vacuum_step_hafnia_less_silica_eV": -0.654, "slab_gap_eV": 3.727, "highest_filled_state_shares": {"O": 0.93, "Si": 0.01, "Hf": 0.03, "Ti": 0.01, "Ba": 0.01}, "lowest_empty_state_shares": {"O": 0.19, "Si": 0.01, "Hf": 0.02, "Ti": 0.77, "Ba": 0.01}, "threshold_shift_V": -0.728, "largest_force_left_eV_per_angstrom": 0.117, "dopants": {"Ba": {"effective_coordination_number": 5.51, "oxygen_bond_angstrom": 2.702, "share_of_its_oxygens_on_Si": 0.6, "share_of_its_oxygens_on_Hf": 0.32}, "Ti": {"effective_coordination_number": 4.18, "oxygen_bond_angstrom": 1.892, "share_of_its_oxygens_on_Si": 0.25, "share_of_its_oxygens_on_Hf": 0.5}}, "Si_O_Si_bridges": 45, "oxygens_on_one_Si": 7, "O_O_bonds": 0}, "structure_from_the_learned_potentials": {"cell_angstrom": [10.5, 10.5, 30.0], "elements": "O O O O O O O O Si O Si O O O Si O Si O O Si O Si O O Si Si Si O O O Si O O O Si O Si O O O Si O O O O O O O O Si Si Si Si O Si O O O O Si O O Si O Si O Si O O O Si Si Hf O O Hf Hf O O O O Hf O O O O O Hf O Hf O O O O Hf O O Hf O Hf O Hf O O O O O O Hf O O O O Hf Hf Hf O Hf O O Hf O O O Hf O Hf O O O Hf Hf O O Hf O Hf O O O Hf O Hf O Ti O O Ba O O O O Ba Ti Ba Ba O Ba Ba O O O", "tags": "001010101101101100101000000111100101010101101000101000101111001110101011212122221212212111121121211212122211222212112122112122122122112111121211111111111111111111", "positions_angstrom": [[5.346, 7.885, 5.817], [6.791, 5.822, 6.218], [8.627, 9.365, 10.002], [0.037, 2.566, 7.033], [5.649, 4.653, 12.49], [3.437, 4.273, 8.452], [7.211, 4.804, 10.181], [1.665, 0.792, 6.065], [2.842, 9.363, 10.903], [7.55, 1.236, 10.702], [1.586, 2.216, 6.827], [7.659, 6.276, 12.182], [10.297, 8.076, 11.063], [2.336, 8.826, 7.564], [8.39, 0.421, 9.601], [1.733, 3.576, 10.293], [7.77, 0.373, 6.666], [4.191, 5.452, 6.194], [5.626, 1.6, 12.346], [1.474, 7.513, 8.04], [7.785, 3.316, 12.254], [8.383, 5.905, 6.487], [7.542, 0.557, 8.262], [5.347, 9.317, 8.014], [9.937, 8.491, 6.277], [5.214, 8.133, 9.128], [2.143, 9.734, 6.202], [0.081, 3.746, 12.537], [5.457, 7.58, 12.94], [3.867, 8.568, 9.925], [10.219, 9.72, 10.531], [5.153, 6.782, 8.213], [8.458, 3.424, 8.353], [3.158, 2.36, 12.905], [2.932, 2.97, 9.267], [3.576, 0.078, 11.675], [5.375, 6.476, 6.616], [7.682, 8.882, 12.63], [8.534, 5.994, 8.113], [2.35, 8.114, 11.893], [9.028, 3.075, 6.855], [7.932, 0.887, 13.35], [9.871, 4.787, 10.13], [8.937, 9.77, 6.367], [1.245, 5.788, 11.666], [9.098, 7.178, 5.741], [3.725, 9.862, 5.762], [1.899, 6.135, 7.26], [9.995, 0.717, 9.633], [8.52, 4.809, 9.223], [6.76, 7.669, 12.013], [2.922, 4.879, 7.021], [5.168, 9.394, 6.385], [10.449, 7.977, 7.732], [8.778, 9.953, 13.147], [0.84, 8.941, 5.498], [6.244, 7.827, 10.388], [1.43, 9.86, 10.288], [9.94, 10.351, 12.069], [0.571, 4.377, 11.135], [6.382, 10.398, 5.952], [2.355, 1.893, 8.214], [1.151, 7.293, 11.094], [4.02, 2.354, 10.298], [7.225, 1.797, 12.16], [8.192, 1.866, 6.158], [4.086, 1.678, 11.83], [2.261, 3.598, 6.23], [1.706, 7.084, 9.567], [8.988, 4.465, 6.003], [10.301, 4.211, 14.173], [7.091, 4.75, 11.836], [3.878, 2.437, 24.076], [10.443, 0.342, 16.843], [2.589, 4.19, 24.446], [5.492, 7.855, 18.838], [1.212, 4.189, 22.977], [0.09, 9.439, 22.68], [7.87, 5.932, 22.486], [7.864, 9.434, 22.485], [5.265, 7.719, 16.93], [3.875, 9.437, 24.077], [4.333, 2.142, 19.313], [5.343, 5.938, 22.679], [5.029, 7.687, 24.498], [6.675, 4.115, 20.817], [2.616, 9.437, 22.494], [5.527, 4.03, 18.966], [0.236, 7.641, 16.974], [10.474, 4.26, 18.948], [9.144, 4.194, 20.497], [7.834, 7.686, 24.438], [4.951, 0.844, 16.81], [7.81, 10.158, 16.366], [1.212, 7.69, 22.978], [9.266, 6.062, 18.837], [2.584, 0.687, 24.448], [2.719, 9.304, 20.353], [1.406, 7.677, 20.859], [3.88, 5.937, 24.074], [9.331, 0.602, 20.454], [6.464, 4.189, 22.972], [6.748, 0.72, 20.792], [10.275, 7.69, 24.502], [5.031, 4.188, 24.499], [2.586, 7.69, 24.45], [5.041, 4.194, 17.079], [1.393, 4.149, 20.846], [9.123, 9.437, 24.069], [2.62, 5.941, 22.493], [0.093, 2.439, 22.68], [5.339, 9.439, 22.682], [4.312, 9.824, 19.349], [9.125, 2.438, 24.07], [5.616, 0.705, 18.618], [0.159, 0.604, 18.827], [5.026, 0.688, 24.501], [2.67, 2.573, 20.323], [7.833, 0.69, 24.434], [10.273, 0.688, 24.498], [0.076, 7.66, 19.075], [6.759, 9.449, 18.772], [7.836, 4.19, 24.447], [6.657, 7.736, 20.808], [6.456, 0.689, 22.969], [7.867, 2.446, 22.486], [8.061, 9.443, 20.339], [0.096, 5.94, 22.685], [10.278, 4.187, 24.5], [1.785, 0.72, 20.733], [1.21, 0.689, 22.976], [9.125, 5.936, 24.072], [9.503, 2.387, 18.727], [8.495, 7.316, 15.877], [6.459, 7.689, 22.968], [3.85, 4.437, 20.044], [2.591, 5.926, 20.401], [9.359, 9.322, 18.586], [9.189, 7.746, 20.626], [2.618, 2.435, 22.495], [7.938, 5.982, 20.359], [5.34, 2.439, 22.681], [8.122, 2.374, 20.343], [6.4, 5.942, 18.936], [9.29, 9.283, 16.409], [3.803, 7.44, 19.927], [6.874, 2.444, 18.68], [3.969, 5.836, 11.364], [9.602, 9.615, 14.479], [10.094, 4.589, 17.024], [1.346, 5.896, 18.878], [1.394, 9.394, 18.917], [3.106, 2.759, 16.457], [9.968, 6.22, 16.095], [1.172, 0.993, 13.602], [8.634, 2.295, 16.235], [0.478, 5.653, 14.604], [5.683, 9.495, 15.163], [6.409, 5.79, 15.303], [0.464, 2.922, 14.916], [8.748, 4.438, 14.626], [1.523, 2.52, 18.682]]}, "structure_after_r2SCAN": {"cell_angstrom": [10.5, 10.5, 30.0], "elements": "O O O O O O O O Si O Si O O O Si O Si O O Si O Si O O Si Si Si O O O Si O O O Si O Si O O O Si O O O O O O O O Si Si Si Si O Si O O O O Si O O Si O Si O Si O O O Si Si Hf O O Hf Hf O O O O Hf O O O O O Hf O Hf O O O O Hf O O Hf O Hf O Hf O O O O O O Hf O O O O Hf Hf Hf O Hf O O Hf O O O Hf O Hf O O O Hf Hf O O Hf O Hf O O O Hf O Hf O Ti O O Ba O O O O Ba Ti Ba Ba O Ba Ba O O O", "tags": "001010101101101100101000000111100101010101101000101000101111001110101011212122221212212111121121211212122211222212112122112122122122112111121211111111111111111111", "positions_angstrom": [[5.346, 7.885, 5.817], [6.791, 5.822, 6.218], [8.764, 9.353, 9.882], [0.037, 2.566, 7.033], [5.627, 4.626, 12.444], [3.437, 4.273, 8.452], [7.2, 4.78, 10.155], [1.665, 0.792, 6.065], [2.856, 9.347, 10.897], [7.503, 1.1, 10.679], [1.586, 2.216, 6.827], [7.66, 6.234, 12.132], [10.34, 8.137, 11.14], [2.336, 8.826, 7.564], [8.439, 0.413, 9.565], [1.723, 3.606, 10.217], [7.77, 0.373, 6.666], [4.191, 5.452, 6.194], [5.593, 1.577, 12.351], [1.474, 7.513, 8.04], [7.744, 3.244, 12.162], [8.383, 5.905, 6.487], [7.542, 0.557, 8.262], [5.347, 9.317, 8.014], [9.937, 8.491, 6.277], [5.214, 8.133, 9.128], [2.143, 9.734, 6.202], [-0.036, 3.723, 12.327], [5.449, 7.538, 12.781], [3.883, 8.535, 9.937], [10.291, 9.778, 10.509], [5.153, 6.782, 8.213], [8.458, 3.424, 8.353], [3.126, 2.181, 13.071], [2.932, 2.97, 9.267], [3.614, 0.024, 11.682], [5.375, 6.476, 6.616], [7.658, 8.888, 12.43], [8.534, 5.994, 8.113], [2.371, 8.112, 11.897], [9.028, 3.075, 6.855], [7.895, 0.82, 13.284], [9.906, 4.888, 10.03], [8.937, 9.77, 6.367], [1.278, 5.775, 11.625], [9.098, 7.178, 5.741], [3.725, 9.862, 5.762], [1.899, 6.135, 7.26], [10.017, 0.795, 9.618], [8.52, 4.809, 9.223], [6.78, 7.622, 11.899], [2.922, 4.879, 7.021], [5.168, 9.394, 6.385], [10.449, 7.977, 7.732], [8.765, 9.92, 12.99], [0.84, 8.941, 5.498], [6.309, 7.814, 10.294], [1.477, 9.869, 10.235], [9.97, 10.441, 12.016], [0.568, 4.404, 11.035], [6.382, 10.398, 5.952], [2.355, 1.893, 8.214], [1.153, 7.296, 11.111], [3.95, 2.361, 10.378], [7.185, 1.734, 12.102], [8.192, 1.866, 6.158], [4.026, 1.635, 11.897], [2.261, 3.598, 6.23], [1.698, 7.112, 9.571], [8.988, 4.465, 6.003], [10.254, 4.083, 13.945], [7.079, 4.703, 11.808], [3.841, 2.342, 23.574], [10.405, 0.261, 16.421], [2.552, 4.095, 23.944], [5.445, 7.79, 18.373], [1.176, 4.093, 22.474], [0.054, 9.344, 22.178], [7.833, 5.837, 21.983], [7.828, 9.339, 21.983], [5.157, 7.715, 16.478], [3.838, 9.342, 23.575], [4.373, 2.043, 18.946], [5.307, 5.843, 22.176], [4.992, 7.592, 23.995], [6.632, 4.024, 20.313], [2.58, 9.342, 21.991], [5.504, 3.924, 18.502], [0.255, 7.514, 16.524], [10.48, 4.142, 18.535], [9.098, 4.121, 20.025], [7.798, 7.59, 23.936], [4.794, 0.813, 16.369], [7.679, 10.083, 15.939], [1.175, 7.595, 22.476], [9.238, 5.968, 18.309], [2.547, 0.592, 23.946], [2.684, 9.209, 19.857], [1.372, 7.587, 20.365], [3.844, 5.842, 23.572], [9.303, 0.493, 19.967], [6.427, 4.093, 22.469], [6.72, 0.627, 20.298], [10.238, 7.594, 23.999], [4.994, 4.092, 23.996], [2.55, 7.595, 23.947], [5.047, 4.102, 16.614], [1.361, 4.046, 20.343], [9.086, 9.342, 23.567], [2.584, 5.846, 21.99], [0.056, 2.344, 22.178], [5.302, 9.344, 22.179], [4.286, 9.723, 18.872], [9.088, 2.343, 23.568], [5.564, 0.614, 18.132], [0.173, 0.541, 18.364], [4.99, 0.593, 23.998], [2.658, 2.472, 19.83], [7.796, 0.595, 23.932], [10.237, 0.593, 23.996], [0.066, 7.556, 18.617], [6.727, 9.367, 18.296], [7.799, 4.095, 23.945], [6.62, 7.642, 20.31], [6.42, 0.594, 22.466], [7.83, 2.351, 21.984], [8.023, 9.346, 19.858], [0.059, 5.845, 22.183], [10.241, 4.091, 23.998], [1.748, 0.62, 20.23], [1.173, 0.594, 22.474], [9.088, 5.841, 23.57], [9.489, 2.3, 18.294], [8.424, 7.283, 15.657], [6.422, 7.594, 22.466], [3.785, 4.347, 19.478], [2.572, 5.838, 19.914], [9.316, 9.193, 18.121], [9.158, 7.632, 20.148], [2.582, 2.34, 21.992], [7.908, 5.896, 19.844], [5.304, 2.344, 22.178], [8.09, 2.267, 19.859], [6.371, 5.86, 18.419], [9.078, 9.079, 16.112], [3.761, 7.353, 19.442], [6.857, 2.335, 18.177], [3.977, 5.812, 11.23], [9.593, 9.395, 14.244], [10.18, 4.436, 16.612], [1.323, 5.81, 18.41], [1.372, 9.289, 18.415], [3.073, 2.864, 15.84], [9.928, 6.082, 15.776], [1.174, 0.466, 14.035], [8.5, 2.201, 15.869], [0.502, 5.509, 14.339], [5.521, 9.534, 14.697], [6.326, 5.8, 15.07], [0.346, 2.725, 14.61], [8.719, 4.44, 14.398], [1.516, 2.387, 18.195]]}, "run_times": ["melt and quench of 2 cells with the learned potential PET-MAD, 64 runs (162 atoms): 2,388 to 5,431 s each on 4 vCPUs (AMD EPYC, Intel Xeon).", "r²SCAN relaxation, 127 runs (162 atoms): 102 to 823 s each on 16 vCPUs (AMD EPYC, Intel Xeon).", "HSE06 single point, 4 runs (162 atoms): 502 to 1,070 s each on 16 vCPUs (AMD EPYC, Intel Xeon)."]}